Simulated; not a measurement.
{"formula": "B2AsP", "space_group": "I-42d", "property": "Seebeck coefficient against doping and temperature", "of": {"carriers": "holes"}, "method": {"name": "Boltzmann equation at a constant relaxation time, on r²SCAN's bands with spin–orbit coupling", "program": "The DFT code and BoltzTraP2 26.3.1"}, "notes": ["Each mass is that of one parabolic band with as many holes and the same conductivity or Seebeck coefficient.", "The values without an axis are for grains of all orientations side by side.", "While one sign of carrier conducts, the coefficient depends on how the relaxation time changes with energy, and not on its length. The second set of values has scattering in proportion to the density of states, which in doped crystals missed measurements by more, nearly always falling short, and sometimes had the wrong sign.", "Doping only moves the Fermi level in the static crystal's bands, which is crude at 10²¹ per cm³. Phonon drag and polarons are left out, and whether the crystal can be so doped or so heated isn't calculated.", "The remaining notes are on the crystal's structure and ground state.", "The gap in r²SCAN is typically 20 to 30% too narrow, by our tests."], "caution": "Some of these results are doubtful; see the notes after them.", "structure": {"cell": {"a": 4.659, "c": 9.305}, "sites": [["B", "8d", 0.2684, 0.25, 0.125], ["As", "4a", 0, 0, 0], ["P", "4b", 0, 0, 0.5]], "relaxed_in": "r²SCAN", "starting_structure": "a calculated one from the Alexandria database"}, "values": {"net_doping_per_cm3": [1e+18, 1e+19, 1e+20, 1e+21], "seebeck_coefficient_microvolt_per_K": {"300 K": [467, 277, 123, 35], "600 K": [582, 386, 203, 68], "900 K": [643, 446, 255, 97]}, "seebeck_coefficient_with_scattering_by_density_of_states_microvolt_per_K": {"300 K": [383, 199, 74, 20], "600 K": [503, 309, 142, 41], "900 K": [571, 375, 193, 61]}, "seebeck_coefficient_by_axis_microvolt_per_K": {"a": {"300 K": [467, 276, 122, 35], "600 K": [582, 386, 202, 68], "900 K": [643, 446, 255, 97]}, "c": {"300 K": [468, 277, 123, 34], "600 K": [583, 386, 203, 67], "900 K": [644, 447, 255, 96]}}, "conductivity_over_relaxation_time_1e18_per_ohm_m_s": {"300 K": [0.073, 0.72, 7.1, 70], "600 K": [0.072, 0.71, 7.1, 70], "900 K": [0.071, 0.71, 7.1, 69]}, "conductivity_over_relaxation_time_by_axis_1e18_per_ohm_m_s": {"a": {"300 K": [0.072, 0.72, 7.1, 70], "600 K": [0.071, 0.71, 7.1, 69], "900 K": [0.07, 0.7, 7.0, 68]}, "c": {"300 K": [0.073, 0.73, 7.2, 71], "600 K": [0.073, 0.73, 7.3, 71], "900 K": [0.072, 0.72, 7.2, 70]}}, "undoped_seebeck_coefficient_microvolt_per_K": {"600 K": -115, "900 K": -46}, "undoped_seebeck_coefficient_with_scattering_by_density_of_states_microvolt_per_K": {"600 K": -3, "900 K": 66}, "undoped_seebeck_coefficient_by_axis_microvolt_per_K": {"a": {"600 K": -233, "900 K": -114}, "c": {"600 K": 211, "900 K": 123}}, "undoped_conductivity_over_relaxation_time_1e18_per_ohm_m_s": {"600 K": 2.2e-05, "900 K": 0.0033}, "undoped_conductivity_over_relaxation_time_by_axis_1e18_per_ohm_m_s": {"a": {"600 K": 2.4e-05, "900 K": 0.0035}, "c": {"600 K": 1.7e-05, "900 K": 0.0028}}, "undoped_carriers_of_each_sign_per_cm3": {"600 K": 140000000000000.0, "900 K": 2.2e+16}, "fermi_level_below_the_valence_band_top_eV": {"300 K": [-0.06, 0.0, 0.1, 0.36], "600 K": [-0.2, -0.08, 0.07, 0.35], "900 K": [-0.36, -0.18, 0.02, 0.34]}, "conductivity_mass_in_electron_masses": {"300 K": [0.39, 0.39, 0.4, 0.4], "600 K": [0.39, 0.39, 0.4, 0.4], "900 K": [0.4, 0.4, 0.4, 0.41]}, "seebeck_mass_in_electron_masses": {"300 K": [0.82, 0.85, 1.0, 1.2], "600 K": [1.0, 1.0, 1.1, 1.2], "900 K": [1.1, 1.1, 1.1, 1.2]}, "highest_power_factor_over_relaxation_time_1e10_W_per_m_K2_s": {"300 K": 11, "600 K": 36, "900 K": 67}, "doping_at_that_power_factor_per_cm3": {"300 K": 2e+20, "600 K": 4e+20, "900 K": 6e+20}, "seebeck_coefficient_at_that_power_factor_microvolt_per_K": {"300 K": 88, "600 K": 115, "900 K": 126}, "with_a_coefficient_of_at_least_100_microvolt_per_K": {"highest_power_factor_over_relaxation_time_1e10_W_per_m_K2_s": {"300 K": 11}, "doping_at_that_power_factor_per_cm3": {"300 K": 2e+20}, "seebeck_coefficient_at_that_power_factor_microvolt_per_K": {"300 K": 102}}, "gap_of_these_bands_eV": 1.33}, "ground_state": {"method": "r²SCAN", "program": "dft", "energy_above_hull_meV_per_atom": 17, "magnetic_order": "none"}, "notes_on_the_results": {"notes": ["The bands have a gap of 1.33 eV, against a gap of 1.36 eV without spin–orbit coupling.", "Within 0.3 eV of their top, the valence bands have maxima at Γ (one valley, shared by 2 bands) and at Γ (one valley, 0.13 eV lower).", "The sums count the calculated bands' states within 1.2 eV of the band edges, with BoltzTraP2's limit on the Fermi function's argument (fd._FD_XMAX) set to 60. For the second set, our script finds the mean squared velocity at each energy in bins of 0.005 meV, on up to eight randomly shifted k-meshes.", "BoltzTraP2 interpolated the bands from 425 k-points that symmetry leaves distinct, and misses further points near the edges by about 3 meV. As a check, the sums were repeated with those further points in the interpolation, with other random shifts. That changes the given tables of Seebeck coefficients and conductivities by 2% or less, with a coefficient's size taken as at least 86 μV/K and at most 500.", "The undoped values hang on the gap, and the coefficient above all on the assumption that electrons and holes have the same relaxation time. At 900 K the two sets disagree even in its sign, so the bands alone don't settle it. At 600 and 900 K they hold only for a perfect crystal, since a real one's defects can outnumber so few carriers. At 300 K so few carriers cross the gap that they aren't given.", "The highest power factor is sought among the dopings of 10¹⁷ to 10²¹ per cm³ that give the coefficient the carriers' own sign, and leave the Fermi level within 0.5 eV of the gap. At 300 K its coefficient is under 100 μV/K in size, so the carriers' own conduction of heat would leave a poor thermoelectric."], "on_the_method": {"known_error": "In our only tests with gaps over 1 eV in r²SCAN, on three oxides and TiCoSb, whose gaps reach 2.2 eV, it fell short of all 14 measured coefficients, typically by a third."}}, "run_times": {"this_property": ["r²SCAN+SOC single point with band energies, 4 runs (8 atoms, 5×5×5 k-mesh): from 8 s (bands at 33 k-points) to 24 s (bands at 238 k-points) on 16 vCPUs (AMD EPYC), summing to 69 s.", "BoltzTraP2, band interpolation and Boltzmann transport, 2 runs (8 atoms, 18 bands): 54 s (461 irreducible k-points) and 59 s (425 irreducible k-points) on 4 vCPUs (AMD EPYC).", "BoltzTraP2, band interpolation and search for valleys (8 atoms, 18 bands, 425 irreducible k-points): 36 s on 4 vCPUs (AMD EPYC).", "Together these used 28 vCPU-minutes."]}}